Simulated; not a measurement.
{"reaction": "SnH3(NHMe) → SnH2 + MeNH2", "what": "Reductive elimination of H–NHMe from trihydrido(methylamido)tin, in the gas", "ligands": {"NHMe": "methylamido"}, "about": "Each species is calculated as one uncharged molecule in vacuum, in its lowest form found, whatever its form in a real solid, liquid or vapour. Molecules are chosen to fill series, and some have never been made.", "series": ["Reductive elimination of H–NHMe from MH3(NHMe), in the gas", "Reductive elimination of H–X from SnH3X, in the gas"], "method": {"program": "The DFT code, in Gaussian basis sets, with all electrons and scalar relativity (X2C).", "structures": "Shapes, conformers and spins were searched with the learned potential OrbMol-v2. The lowest few of each spin were then relaxed in PBE0-D3(BJ), which also gave the harmonic vibrations. That used x2c-TZVPPall on C and H, and the energies' basis on other atoms.", "energies": "Single points on those structures, each with a search for lower electronic states, in x2c-TZVPPall (quadruple zeta from K on) with added diffuse functions, and with no counterpoise correction. Open shells are unrestricted, and so is a singlet where that lowers it. Each species has the spin that is lowest in ωB97M-V, which is the main method. ωB97M(2) is a double hybrid.", "CCSD(T)": "On restricted Hartree–Fock orbitals, in x2c-TZVPPall, plus MP2's change on going to x2c-QZVPPall with added diffuse functions. Hf to Hg instead have cc-pwCVTZ-PP and cc-pwCVQZ-PP, with core potentials. The valence is correlated, with any shells just under it, and the rest is frozen. It isn't extrapolated to a complete basis.", "thermal_terms": "An ideal gas at 1 bar, of rigid rotors with PBE0-D3(BJ)'s unscaled harmonic vibrations. The entropy of modes under about 100 cm⁻¹ is damped by Grimme's formula. Only one conformer counts, so entropies and free energies of floppy molecules are rough. All the methods share these terms, and the spin–orbit shift.", "charges_and_bond_orders": "Intrinsic charges and spin populations come from the DFT code's own form of intrinsic atomic orbitals, and bond orders are Wiberg–Mayer indices in similar orbitals.", "spin_orbit_coupling": "Its shift is that of self-consistent two-component PBE0, in a triple-zeta basis with spin–orbit core potentials on heavy atoms. A light degenerate radical has its first-order lowering instead, and a free F, Cl or Br atom has its hydride's shift plus that lowering (an atom's from the DFT code's built-in PBE atom)."}, "check_against_measurements": "This reaction counts as unchecked, as the check had too few cases like it. On 16 measured enthalpies of reductive elimination (of H2, CH4, SiH4 or a halogen, mostly from groups 13 and 14), ωB97M-V is off by a mean of 11 kJ/mol (3.7%), and passes the marks that were set beforehand.", "check_of_the_search": "Of 139 random reactions that were searched again, with 2.5 times the effort and other random starts, 0 of 263 species and 2 of 32 saddles came out over 4 kJ/mol lower. The largest fall in a barrier was 41 kJ/mol (13%). The reaction enthalpies moved by a mean of 0.1 kJ/mol (0.04%). That leaves out 1 whose repeat hadn't ended.", "products_less_reactants": {"enthalpy_at_298_K_kJ_per_mol": {"ωB97M-V": 65.3, "PBE0-D3(BJ)": 67.9, "r²SCAN-D4": 74.6, "ωB97M(2)": 70.2, "CCSD(T)": 63.6}, "agreement": "The 5 values agree on its sign. They span 11 kJ/mol, or 17% of ωB97M-V's.", "its_parts_kJ_per_mol": {"ωB97M-V electronic energy": 62.7, "spin–orbit shift": -1.2, "PBE0-D3(BJ) zero-point energy": 0.6, "heating to 298 K": 3.3}, "PBE0-D3(BJ)_entropy_at_298_K_J_per_mol_K": 141, "ωB97M-V_Gibbs_energy_at_1_bar_kJ_per_mol": {"298 K": 23, "500 K": -5, "700 K": -33}, "D3(BJ)_dispersion's_part_of_PBE0's_value_kJ_per_mol": 7.0}, "barrier": {"path": "One step, in the reactant's spin, in which a hydrogen moves from the centre to the ligand, which leaves. No other mechanism was searched, and one may be faster.", "search": "It's the lowest found in 16 tries with the learned potential OrbMol-v2, refined in PBE0-D3(BJ). It was followed downhill to both sides in PBE0-D3(BJ) too.", "check_against_measurements": "This reaction counts as unchecked, as the check had too few cases like it. A check on 9 measured activation energies (of β-hydride elimination from alkyls of B, Al and Ga, and of the decay of SiH4, Si2H6 and GeH4) missed its marks, as only 5 gave a saddle in PBE0. With ωB97M-V added for such saddles, 9 of the same cases give one, and ωB97M-V is off by a mean of 10 kJ/mol (6.3%), and most on Si2H6, whose saddle lies under its products. Its changes between like molecules are 83% off, and too few are clear for a verdict.", "from_the_separate_reactants_to_the_saddle_without_tunnelling": {"enthalpy_at_298_K_kJ_per_mol": {"ωB97M-V": 198.1, "PBE0-D3(BJ)": 181.9, "r²SCAN-D4": 172.0, "ωB97M(2)": 198.5, "CCSD(T)": 191.2}, "agreement": "The 5 values agree on its sign. They span 26 kJ/mol, or 13% of ωB97M-V's.", "its_parts_kJ_per_mol": {"ωB97M-V electronic energy": 205.3, "spin–orbit shift": -0.2, "PBE0-D3(BJ) zero-point energy": -6.5, "heating to 298 K": -0.5}, "PBE0-D3(BJ)_entropy_at_298_K_J_per_mol_K": -2, "ωB97M-V_Gibbs_energy_at_1_bar_kJ_per_mol": {"298 K": 199, "500 K": 199, "700 K": 200}, "D3(BJ)_dispersion's_part_of_PBE0's_value_kJ_per_mol": -0.3}, "saddle_in_PBE0-D3(BJ)": {"imaginary_wavenumber_cm⁻¹": 1378, "breaking": [{"bond": "Sn–H", "length_Å": 1.772, "order": 0.72}, {"bond": "Sn–N", "length_Å": 2.167, "order": 0.8}], "forming": [{"bond": "N–H", "length_Å": 1.612, "order": 0.24}], "moving_hydrogen's_intrinsic_charge_e": 0.09, "centre's_intrinsic_charge_e": 0.5, "atoms_Å": "Sn 0.000 0.000 0.000; H -1.249 0.246 -1.166; H 0.092 1.467 0.902; H 0.669 -1.501 0.664; C -1.680 -2.476 0.882; N -0.771 -1.476 1.387; H -2.707 -2.107 0.765; H -1.344 -2.800 -0.109; H -1.705 -3.366 1.519; H -0.900 -1.257 2.365"}}, "rates": {"method": "Transition-state theory for this one path, with no tunnelling or recrossing. It's capped where the step or its reverse would outrun the collisions of hard spheres 5 Å across. It's the forward rate alone, in the high-pressure limit, so a small molecule at a reactor's pressure can be far slower, and a surface far faster. The rates aren't checked against measurements, and an error of 10 kJ/mol changes one 8-fold at 300 °C. The methods share their entropies, whose error can be tenfold too, and isn't in the spread.", "200 °C": {"log10_of_the_rate_per_s": {"ωB97M-V": -9.0, "PBE0-D3(BJ)": -7.2, "r²SCAN-D4": -6.1, "ωB97M(2)": -9.0, "CCSD(T)": -8.2}, "spread_across_methods_in_powers_of_ten": 2.9, "in_ωB97M-V": {"set_by": "the saddle", "ΔH_kJ_per_mol": 197, "log10_of_the_prefactor_of_exp(−ΔH/RT)_per_s": 12.8}}, "300 °C": {"log10_of_the_rate_per_s": {"ωB97M-V": -5.1, "PBE0-D3(BJ)": -3.6, "r²SCAN-D4": -2.7, "ωB97M(2)": -5.1, "CCSD(T)": -4.5}, "spread_across_methods_in_powers_of_ten": 2.4, "in_ωB97M-V": {"set_by": "the saddle", "ΔH_kJ_per_mol": 197, "log10_of_the_prefactor_of_exp(−ΔH/RT)_per_s": 12.8}}, "400 °C": {"log10_of_the_rate_per_s": {"ωB97M-V": -2.4, "PBE0-D3(BJ)": -1.1, "r²SCAN-D4": -0.3, "ωB97M(2)": -2.4, "CCSD(T)": -1.8}, "spread_across_methods_in_powers_of_ten": 2.1, "in_ωB97M-V": {"set_by": "the saddle", "ΔH_kJ_per_mol": 196, "log10_of_the_prefactor_of_exp(−ΔH/RT)_per_s": 12.9}}}, "species": [{"species": "SnH3(NHMe)", "name": "trihydrido(methylamido)tin", "formula": "CH7NSn", "spin": "singlet", "starts_relaxed": {"by the learned potential": 16, "by DFT, until clearly higher": 2}, "in_PBE0-D3(BJ)": {"bonds_to_the_centre": [{"ligand": "H", "count": 2, "distances_Å": {"Sn–H": 1.707}, "bond_order": 0.94, "relaxed_force_constant_N_per_m": 221, "ligand's_intrinsic_charge_e": -0.15}, {"ligand": "H", "count": 1, "distances_Å": {"Sn–H": 1.72}, "bond_order": 0.9, "relaxed_force_constant_N_per_m": 208, "ligand's_intrinsic_charge_e": -0.17}, {"ligand": "NHMe", "count": 1, "distances_Å": {"Sn–N": 2.03}, "bond_order": 0.85, "relaxed_force_constant_N_per_m": 264, "ligand's_intrinsic_charge_e": -0.37}], "angles_degrees": {"H–Sn–H": [109, 111, 113], "H–Sn–N": [106, 112]}, "centre's_charge_e": {"intrinsic": 0.83, "Bader": 1.59}, "dipole_moment_D": 0.75, "highest_filled_level_eV": -6.52, "orbital_gap_eV": 6.16, "zero_point_energy_kJ_per_mol": 193.4, "entropy_at_298_K_J_per_mol_K": 329, "strongest_harmonic_infrared_bands_[cm⁻¹,km/mol]": [[506, 108], [689, 110], [1892, 189], [1953, 268], [2977, 95]], "atoms_Å": "Sn 0.000 0.000 0.000; H -0.119 -0.185 -1.693; H -0.956 1.340 0.498; H 1.613 0.179 0.525; C -2.052 -2.121 0.551; N -0.670 -1.747 0.788; H -2.799 -1.474 1.033; H -2.256 -2.110 -0.522; H -2.232 -3.144 0.895; H -0.429 -1.847 1.764"}}, {"species": "SnH2", "name": "tin dihydride", "formula": "H2Sn", "spin": "singlet", "spins_tried": ["singlet", "triplet"], "starts_relaxed": {"by the learned potential": 18, "by DFT, until clearly higher": 6}, "in_PBE0-D3(BJ)": {"bonds_to_the_centre": [{"ligand": "H", "count": 2, "distances_Å": {"Sn–H": 1.774}, "bond_order": 0.97, "relaxed_force_constant_N_per_m": 176, "ligand's_intrinsic_charge_e": -0.16}], "angles_degrees": {"H–Sn–H": [91]}, "centre's_charge_e": {"intrinsic": 0.32, "Bader": 0.84}, "dipole_moment_D": 0.67, "highest_filled_level_eV": -6.62, "orbital_gap_eV": 3.63, "zero_point_energy_kJ_per_mol": 25.4, "entropy_at_298_K_J_per_mol_K": 230, "strongest_harmonic_infrared_bands_[cm⁻¹,km/mol]": [[786, 76], [1730, 846]], "atoms_Å": "Sn 0.000 0.000 0.000; H 1.169 0.105 -1.330; H 1.075 -1.102 0.882"}}, {"species": "MeNH2", "name": "methylamine", "formula": "CH5N", "smiles": "CN", "spin": "singlet"}], "run_times": ["search over shapes, conformers and spins, with the learned potential OrbMol-v2, 3 runs (3 to 10 atoms): 12 to 23 s each on 4 vCPUs (AMD EPYC, Intel Xeon).", "PBE0-D3(BJ) relaxations and vibrations, in the DFT code, 3 runs (3 to 10 atoms): 18 to 130 s each on 4 vCPUs (AMD EPYC).", "single points in four functionals, with PBE0's charges and bond orders, in the DFT code, 4 runs (3 to 10 atoms): 11 to 77 s each on 4 vCPUs (AMD EPYC).", "PBE0 single points without and with spin–orbit coupling, in the DFT code, 4 runs (3 to 10 atoms): 3 to 9 s each on 4 vCPUs (AMD EPYC).", "CCSD(T) in a triple-zeta basis, and MP2 in a quadruple-zeta one, in the DFT code, 2 runs (10 atoms): 32 to 38 s each on 8 vCPUs (AMD EPYC).", "CCSD(T) in a triple-zeta basis, and MP2 in a quadruple-zeta one, in the DFT code, 2 runs (3 to 7 atoms): 5 to 6 s each on 4 vCPUs (AMD EPYC).", "search for the saddle point, with the learned potential OrbMol-v2 (10 atoms): 135 s on 4 vCPUs (AMD EPYC).", "PBE0-D3(BJ) saddle search and vibrations, in the DFT code (10 atoms): 133 s on 4 vCPUs (AMD EPYC)."]}